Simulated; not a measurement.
{"kind": "a ferroelectric domain wall's energy and its barrier to moving", "material": "AlN", "phase": "wurtzite (P6₃mc), whose non-polar parent has flat hexagonal layers. That phase is assumed, and needn't be the stable one, nor switch in practice", "condition": "a bulk crystal strained across its polar axis, by +1% in both directions, with c relaxed, as in a film", "wall": "180° wall on (21-30), an IDB* with a kink every 2½ cells, whose step moves those kinks", "method": "Plane-wave PAW DFT at 0 K, with no applied field and no zero-point energy, in our DFT code, whose builds are named with the runs below. The main method is r²SCAN+rVV10, on whose forces the structures were relaxed. The periodic cell has 108 sites and two walls, and is 28 Å long. Its first two vectors are the single domain's, and its third was free, under that domain's own stress, so that the energies are enthalpies. The two domains were joined at a plane and relaxed, from 3 starts. The learned potential PET-MAD then relaxed 15 shaken or shifted copies of one wall, and found no other low form that passed our tests. The step is a climbing elastic band of 7 images, on which one wall moves by 1.03 Å to its next like place, everywhere at once. PET-MAD relaxed 4 starting paths, and DFT 1 of them, with steps that the potential proposed. All that was done again in r²SCAN and PBEsol, each from its own relaxed crystal. The values in LDA and HSE06 are single points on the main method's structures, stretched to each one's own lattice, which tend to agree better than separate relaxations would. Our DFT code's energies are on a 4×3×1 k-mesh through Γ, where the relaxations had it shifted, at a cutoff of 540 eV (510 in HSE06). Its search for lower electronic states was on for each of those points, which were closed shells, without spin. A real wall moves far more easily, by small nuclei and with the help of heat.", "numerical_checks": "In a few early wurtzites and PbTiO₃, VASP's wall energies and barriers on the same structures lay within 3% of these. In 19 walls a search three times as wide changed no energy by over 0.1%, and lowered no barrier by over 3.4 mJ/m² (7%). In short cells of 17 wurtzites and PbTiO₃ the RPA's wall energies lay 3 to 14% over r²SCAN's, and its barriers within 9%. In AgI, CuI and CuBr its energies were 25 to 290% higher, and its barriers up to 41%. In nine fluorites its energies lay within 3%, but for the Pbca wall's, which were about 10 mJ/m² (35 to 71%) lower, and its barriers were up to 54% higher. In longer cells GaN's values moved by under 1%, and the energy and barrier of PbTiO₃'s 90° wall by 1.5 and 11%.", "series": ["The 180° wall on (21-30), an IDB* with a kink every 2½ cells, whose step moves those kinks, in bulk AlN that is strained across its polar axis, changing the biaxial strain"], "lab_check": "No measured barrier or binding energy was found, nor any directly measured wall energy, so those are unchecked. The main method met five of six marks on walls' structure and gap, which were set beforehand. At GaN's (10-10) wall one domain's Ga layers lie 7.5 pm along c from the other's N layers, against a measured 8 ± 1 (7% less), and the wall expands by 4.7 pm, against 0 ± 4, which is the miss (1.7% of the planes' spacing; Labat et al., doi:10.1021/acsnano.5b03857). That plane is lower than (11-20), as is seen. The gap there is unchanged within 0.4%, where luminescence suggests a fall of 0.55% (arXiv:1607.04036). That met its mark only barely, so small changes of a gap shouldn't be trusted. In GaN with 31% Sc, the steps between facing columns are 2% larger for the metals, and 15% smaller for N, than those imaged in a film that its authors modelled at that share (arXiv:2312.08645).", "wall_energy_mJ_per_m2": {"r²SCAN+rVV10": 277.8, "r²SCAN": 265.0, "PBEsol": 272.4, "LDA": 287.0, "HSE06": 269.2}, "barrier_to_one_step_mJ_per_m2": {"r²SCAN+rVV10": 180.9, "r²SCAN": 181.5, "PBEsol": 163.8, "LDA": 172.5, "HSE06": 178.5}, "agreement": "The methods agree on the sign of the wall's energy, and span 8% of the largest value. The methods agree on the sign of the barrier, and span 10% of the largest value.", "frame": "The wall lies in the xy plane, with the domain A above it and B below, and a step moves it upwards, so that B grows. From the non-polar parent, A's cations are shifted against its anions towards +x, and B's towards −x, and at a 90° wall both towards +z as well. A row is a line of atoms along x.", "in_r²SCAN+rVV10": {"single_domain": {"lattice_Å": {"a": 3.135, "c": 4.944}, "tensile_stress_GPa": {"a": 4.7, "c": 0.0}, "change_of_polarisation_as_the_wall_passes_by_Berry_phases_µC_per_cm2": 260.3}, "expansion_across_the_wall_pm": 4, "offset_of_A's_cation_lattice_from_B's_along_x_and_y_pm": [68, 0], "rows_across_the_wall": {"columns": "element, height above the wall (Å), shift along x (Å) from the middle of its three anions in the basal plane and the two along c", "rows": ["Al -6.5 -0.571", "Al -5.8 -0.572", "Al -5.5 -0.571", "Al -4.8 -0.570", "Al -4.4 -0.573", "Al -3.8 -0.572", "Al -3.4 -0.574", "Al -2.7 -0.573", "Al -2.4 -0.575", "Al -1.7 -0.574", "Al -1.4 -0.464", "Al -0.7 -0.464", "Al -0.3 -0.465", "Al 0.3 0.465", "Al 0.7 0.464", "Al 1.4 0.464", "Al 1.7 0.574", "Al 2.4 0.575", "Al 2.7 0.573", "Al 3.4 0.574", "Al 3.8 0.572", "Al 4.4 0.573", "Al 4.8 0.570", "Al 5.5 0.572", "Al 5.8 0.571", "Al 6.5 0.571", "Al 6.8 0.572"]}, "bonds_and_charges": {"about": "An ion's neighbours are the counter-ions within 1.27 times the mean of its three shortest bonds.", "in_a_domain": {"Al": {"ions_by_number_of_neighbours": {"4": 2}, "shortest_mean_longest_bond_Å": [1.898, 1.899, 1.901], "least_and_most_Bader_charge": [2.5, 2.5]}, "N": {"least_and_most_Bader_charge": [-2.5, -2.5]}}, "within_2.9_Å_of_the_wall": {"Al": {"ions_by_number_of_neighbours": {"4": 12}, "shortest_mean_longest_bond_Å": [1.867, 1.893, 1.925], "least_and_most_Bader_charge": [2.5, 2.5]}, "N": {"least_and_most_Bader_charge": [-2.51, -2.5]}}, "the_same_at_the_top_of_the_step": {"Al": {"ions_by_number_of_neighbours": {"4": 11}, "shortest_mean_longest_bond_Å": [1.853, 1.901, 2.355], "least_and_most_Bader_charge": [2.49, 2.51]}, "N": {"least_and_most_Bader_charge": [-2.51, -2.48]}}}, "step": {"wall's_area_in_the_cell_Å2": 41.0, "images'_energies_meV": [0, 181, 411, 463, 366, 463, 411, 179, 0], "share_of_the_step's_dipole_by_formal_charges": [0.0, 0.12, 0.24, 0.32, 0.5, 0.68, 0.76, 0.88, 1.0], "furthest_move": "Al, by 0.65 Å", "order": "The cell's 2 moving rows go one after another.", "field_that_would_tilt_every_image_below_the_start_to_first_order_MV_per_cm": 25.0}}, "in_r²SCAN": {"lattice_Å": {"a": 3.138, "c": 4.951}, "tensile_stress_GPa": {"a": 4.7, "c": 0.0}, "change_of_polarisation_as_the_wall_passes_by_Berry_phases_µC_per_cm2": 260.1}, "in_PBEsol": {"lattice_Å": {"a": 3.144, "c": 4.952}, "tensile_stress_GPa": {"a": 4.3, "c": 0.0}, "change_of_polarisation_as_the_wall_passes_by_Berry_phases_µC_per_cm2": 257.5}, "band_edges": {"about": "On the k-mesh, with the potentials lined up in the middles of the domains.", "r²SCAN+rVV10": {"gap_of_a_single_domain_eV": 4.679, "gap_of_the_cell_with_walls_eV": 4.564, "shifts_of_its_valence_and_conduction_edges_eV": [0.09, -0.03]}, "HSE06": {"gap_of_a_single_domain_eV": 5.413, "gap_of_the_cell_with_walls_eV": 5.301, "shifts_of_its_valence_and_conduction_edges_eV": [0.09, -0.02]}}, "structure_in_r²SCAN+rVV10": {"about": "The atoms within 5.5 Å of the plane where the domains were joined, in Å.", "cell": [[4.944, 0.0, 0.0], [0.0, 8.294, 0.0], [0.0, 2.962, 27.776]], "atoms": ["Al 2.131 4.739 -5.491", "N 0.230 4.739 -5.490", "Al -0.341 -0.001 -4.803", "N 2.702 0.000 -4.804", "Al 2.130 1.778 -4.467", "N 0.230 1.778 -4.464", "Al -0.342 5.332 -3.781", "N 2.702 5.329 -3.780", "Al 2.129 7.105 -3.441", "N 0.229 7.107 -3.436", "Al -0.343 2.368 -2.750", "N 2.706 2.372 -2.756", "Al 2.128 4.144 -2.409", "N 0.233 4.143 -2.413", "Al -0.345 7.706 -1.720", "N 2.708 7.699 -1.729", "Al 2.144 1.174 -1.416", "N 0.220 1.177 -1.408", "Al -0.330 4.766 -0.723", "N 2.694 4.752 -0.720", "Al 2.143 6.504 -0.382", "N 0.223 6.516 -0.376", "Al 0.323 1.790 0.384", "N 2.243 1.777 0.378", "Al 2.796 3.528 0.724", "N -0.228 3.541 0.721", "Al 0.322 7.120 1.418", "N 2.247 7.117 1.409", "Al 2.812 0.587 1.722", "N -0.242 0.594 1.731", "Al 0.338 4.149 2.410", "N 2.233 4.151 2.415", "Al 2.809 5.926 2.751", "N -0.240 5.921 2.758", "Al 0.337 1.189 3.442", "N 2.237 1.187 3.437", "Al 2.808 2.962 3.782", "N -0.236 2.965 3.781", "Al 0.337 6.516 4.469", "N 2.236 6.515 4.466", "Al 2.807 8.294 4.805", "N -0.236 8.294 4.806", "Al 0.335 3.555 5.491", "N 2.236 3.555 5.491"]}, "run_times": ["r²SCAN+rVV10 relaxation of the unit cell in our DFT code, with starts or steps proposed by the learned potential PET-MAD, and its Berry phases, 2 runs (4 atoms): 26 to 30 s each on 8 vCPUs (AMD EPYC).", "r²SCAN+rVV10 relaxations and elastic bands of a clean wall in our DFT code, with starts or steps proposed by the learned potential PET-MAD (108 atoms): 839 s on 8 vCPUs (AMD EPYC).", "r²SCAN+rVV10 single points in our DFT code, with a search for lower electronic states (108 atoms): 105 s on 8 vCPUs (AMD EPYC).", "LDA relaxation of the unit cell in our DFT code, with starts or steps proposed by the learned potential PET-MAD, and its Berry phases, 2 runs (4 atoms): 17 s each on 8 vCPUs (AMD EPYC).", "LDA single points in our DFT code, with a search for lower electronic states (108 atoms): 52 s on 8 vCPUs (AMD EPYC).", "HSE06 relaxation of the unit cell in our DFT code, with starts or steps proposed by the learned potential PET-MAD, 2 runs (4 atoms): 19 to 21 s each on 8 vCPUs (AMD EPYC).", "HSE06 single points in our DFT code, with a search for lower electronic states (108 atoms): 35 s on one H200.", "r²SCAN relaxation of the unit cell in our DFT code, with starts or steps proposed by the learned potential PET-MAD, and its Berry phases, 2 runs (4 atoms): 22 to 35 s each on 8 vCPUs (AMD EPYC).", "r²SCAN relaxations and elastic bands of a clean wall in our DFT code, with starts or steps proposed by the learned potential PET-MAD (108 atoms): 641 s on 8 vCPUs (AMD EPYC).", "r²SCAN single points in our DFT code, with a search for lower electronic states (108 atoms): 72 s on 8 vCPUs (AMD EPYC).", "PBEsol relaxation of the unit cell in our DFT code, with starts or steps proposed by the learned potential PET-MAD, and its Berry phases, 2 runs (4 atoms): 20 to 24 s each on 8 vCPUs (AMD EPYC).", "PBEsol relaxations and elastic bands of a clean wall in our DFT code, with starts or steps proposed by the learned potential PET-MAD (108 atoms): 679 s on 8 vCPUs (AMD EPYC).", "PBEsol single points in our DFT code, with a search for lower electronic states (108 atoms): 52 s on 8 vCPUs (AMD EPYC)."]}